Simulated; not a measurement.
{"formula": "VPO4", "space_group": "Cmcm", "property": "magnetic ordering temperature, exchange couplings and magnons", "method": {"name": "r²SCAN+U (U = 1 eV on V) fit to collinear orders' energies, with a classical Monte Carlo", "program": "The DFT code and UppASD 6.0.2", "known_error": "On oxides and fluorides with a U it was mostly too low, and came within a quarter of the measured ordering temperature for 7 of 9 in our first test but only 1 of 11 in a second, where it gave 0.1 to 2 times the measured one, and it was far too high for a ferromagnetic iodide."}, "notes": ["These values belong to the calculated collinear order, which may well not be the real one, and another order would have others.", "The couplings are from the energies of collinear orders, with the relaxed crystal held. 15 runs were made, in cells of up to 24 atoms. The k-meshes have 36 to 72 points.", "The model leaves out anisotropy, which can hold a collinear order against a small gain.", "The Curie–Weiss temperature is much rougher than an ordering temperature, and can have the wrong sign where couplings compete.", "A coupling's neighbours are the number of such pairs that an atom of its first site has, on average.", "With the same couplings, quantum spins S would have mean-field and Curie–Weiss temperatures (S + 1)/S times as large as these classical ones.", "With a U the couplings and magnons may still be too strong. Classical spins order too low, which can hide that in the temperature.", "The remaining notes are on the crystal's structure and ground state.", "In our tests on oxides, the gap in r²SCAN with a U missed measured ones by 0.5 eV on average, and was about as often too wide as too narrow.", "r²SCAN+U can choose the wrong magnetic order, or give one to a crystal that really has none."], "caution": "Some of these results are doubtful; see the notes after them.", "structure": {"cell": {"a": 5.25, "b": 7.81, "c": 6.294}, "sites": [["V", "4a", 0, 0, 0], ["P", "4c", 0, 0.3505, 0.25], ["O", "8f", 0, 0.2439, 0.0482], ["O", "8g", 0.2432, 0.4659, 0.25]], "relaxed_in": "r²SCAN+U (U = 1 eV on V)", "starting_structure": "a measured one from the Crystallography Open Database"}, "values": {"neel_temperature_K": null, "mean_field_temperature_K": null, "curie_weiss_temperature_K": -97, "model_keeps_the_order": false, "magnon_bandwidth_meV": null, "mean_spins_with_what_they_induce_μB": {"V": 2.0}, "chief_couplings": [{"pair": "V–V", "distance_Å": 3.15, "neighbours": 2, "spins": "opposed", "J_meV": -12.0}, {"pair": "V–V", "distance_Å": 4.71, "neighbours": 4, "spins": "opposed", "J_meV": -0.3}, {"pair": "V–V", "distance_Å": 5.25, "neighbours": 2, "spins": "parallel", "J_meV": -0.35}, {"pair": "V–V", "distance_Å": 5.66, "neighbours": 8, "spins": "parallel", "J_meV": 0.12}, {"pair": "V–V", "distance_Å": 6.12, "neighbours": 4, "spins": "opposed", "J_meV": 0.05}, {"pair": "V–V", "distance_Å": 6.29, "neighbours": 2, "spins": "parallel", "J_meV": -0.1}]}, "measured": ["The measured magnetic order is antiferromagnetic, doubling the 5.2 Å axis, antiparallel along the chains, at 2 K, by neutron diffraction, on a powder (Glaum et al., Journal of Solid State Chemistry, 1996).", "The measured Néel temperature is 25.5 K, into an incommensurate order, by neutron diffraction, on a powder (Glaum et al., Journal of Solid State Chemistry, 1996).", "A real order can be non-collinear, or repeat over a longer distance than any of the few arrangements that are calculated."], "ground_state": {"method": "r²SCAN+U", "program": "dft", "energy_above_hull_meV_per_atom": 0, "magnetic_order": "antiferromagnetic"}, "notes_on_the_results": {"notes": ["They are fitted to E = −Σ J e·e over pairs of unit vectors, so a positive J favours parallel spins. There are 6 couplings, out to 6.3 Å, which take in those of longer bonds. The fit misses the energies by 0.01 meV per spin, where those energies span 25 meV per spin.", "All of one atom's couplings add up to: V +25.2 meV. In such a sum each counts as positive where it favours this order. In the model, parallel spins lie 25 meV per spin above this order, with the structure held.", "Cooled in UppASD, the model ends in a spiral or canted state, 0.14 meV per spin below this order. That gain is 1.1% of the cooled state's energy. In that state the V–V pairs at 4.71 Å that are opposed in this order have a mean cosine of −0.59, and the V–V pairs at 5.25 Å that are parallel in this order have a mean cosine of −0.31.", "In a classical Monte Carlo (UppASD) the cooled state orders at 27 K, against 98 K in mean field. Since that state isn't the collinear order that was calculated, neither of its temperatures is given as a value."]}, "run_times": {"this_property": ["r²SCAN+U single point, 12 runs (spin-polarised): from 7 s (12 atoms, 72 k-points) to 58 s (24 atoms, 40 k-points) on 4 vCPUs, summing to 7.4 min.", "r²SCAN+U single point, 3 runs (24 atoms, spin-polarised): from 15 s (45 k-points) to 39 s (48 k-points) on 16 vCPUs (Intel Xeon), summing to 78 s.", "UppASD, classical Heisenberg Monte Carlo temperature scan with the model's ground state (4 spins and 44 couplings per cell, supercells of some thousands of spins): 30 s on 16 vCPUs (Intel Xeon).", "Together these used 58 vCPU-minutes."]}}